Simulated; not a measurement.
{"formula": "Bi3CoO7", "space_group": "Ama2", "property": "piezoelectric response", "method": {"name": "r²SCAN+U (U = 2.3 eV on Co), from the Berry phases and stresses of strained cells, the Born charges and the vibrations at Γ, at 0 K", "program": "dft", "known_error": "In our tests of r²SCAN on three crystals like wurtzite, d₃₃ was 2 to 20% from the measured one, and a soft crystal's coefficients, or those whose electrons' and atoms' parts largely cancel, can be much further off."}, "notes": ["The coefficients are the independent ones of one domain, in Voigt's notation, with x along a and y in the plane of a and b. e is for a held strain, and d for a free crystal. Both change sign in the inverted crystal.", "The values leave out spin–orbit coupling.", "The remaining notes are on the crystal's structure and ground state.", "In a compound of low-spin Fe, Co or Ni without moments, the gap in r²SCAN+U can be too wide as well as too narrow."], "caution": "The crystal's structure or ground state is in some doubt; see the notes after the results.", "values": {"largest_longitudinal_e_C_per_m2": 0.61, "largest_longitudinal_d_pC_per_N": 5.3, "largest_shear_d_pC_per_N": 13.4, "size_of_hydrostatic_d_pC_per_N": 3.2, "largest_longitudinal_g_mV_m_per_N": 22.6, "largest_thickness_coupling_k2_percent": 1.1, "largest_shear_thickness_coupling_k2_percent": 2.0, "largest_clamped_film_e31f_C_per_m2": 0.6, "largest_harvesting_figure_GPa": 1.2, "e_C_per_m2": {"e15": 0.51, "e24": 0.42, "e31": 0.26, "e32": 0.55, "e33": 0.31}, "d_pC_per_N": {"d15": 13.4, "d24": 7.7, "d31": 0.0, "d32": 2.6, "d33": 0.6}, "elastic_constants_GPa": {"C11": 248, "C12": 81.1, "C13": 81.2, "C22": 195, "C23": 70.9, "C33": 217, "C44": 54.7, "C55": 37.9, "C66": 58.9}}, "structure": {"cell": {"a": 7.413, "b": 10.132, "c": 7.723}, "sites": [["Bi", "4a", 0, 0, 0], ["Bi", "4b", 0.25, 0.2004, 0.3363], ["Bi", "4b", 0.25, 0.2466, 0.7947], ["Co", "4a", 0, 0, 0.5805], ["O", "4b", 0.25, 0.067, 0.5838], ["O", "4b", 0.25, 0.1338, 0.0168], ["O", "4b", 0.25, 0.3429, 0.555], ["O", "8c", 0.028, 0.3734, 0.2616], ["O", "8c", 0.0433, 0.3724, 0.8919]], "relaxed_in": "r²SCAN+U (U = 2.3 eV on Co)", "starting_structure": "a calculated one from the Alexandria database"}, "ground_state": {"method": "r²SCAN+U", "program": "dft", "energy_above_hull_meV_per_atom": 86, "magnetic_order": "none"}, "notes_on_the_results": {"notes": ["The longitudinal e is largest in size along (x, y, z) = (0.00, 0.76, 0.65), at +0.61 C/m². Of that, +0.14 comes from the electrons with the atoms held, and +0.47 from the atoms' shifts.", "A plate's most nearly longitudinal thickness vibration has a coupling k² of up to 1.1%, with the plate's normal along (x, y, z) = (0.00, 0.76, 0.65). Along it, the static permittivity with the cell held is 19.9, and the stiffness against stretching is 192 GPa. A shear thickness vibration's k² is up to 2.0%, with the normal along a. Its motion is along (x, y, z) = (0.00, 0.00, 1.00), with an e of 0.51 C/m² in size and a stiffness at zero field of 37.9 GPa. The static permittivity along that normal is 37.3.", "In a film that its substrate holds in the plane, the transverse coefficient e₃₁,f, which is the charge on its faces for a stretch in the plane, is up to 0.60 C/m² in size, with the film's normal along (x, y, z) = (0.88, 0.00, 0.47). With that normal, e₃₁,f is −0.60 C/m² for a stretch along (x, y, z) = (−0.47, 0.00, 0.88), against +0.05 for one across that. Of the −0.60, +0.35 comes from the electrons with the atoms held, and −0.95 from the atoms' shifts, to which the vibration at 89 cm⁻¹ (85% Bi and 15% O, by kinetic energy) gives −0.63. The harvesting figure e₃₁,f²/ε is up to 1.2 GPa, with the normal along c, where e₃₁,f is 0.45 C/m² in size and the film's relative permittivity is 18.1.", "In size, the largest longitudinal d is 5.3 pC/N, along (x, y, z) = (0.81, 0.00, 0.59). The largest voltage coefficient g of a plate with electrodes on its faces, which is d over the free crystal's permittivity, both along its normal, is 22.6 mV m/N, along (x, y, z) = (0.00, 0.79, 0.62). The largest shear coefficient of any cut is 13.4 pC/N in size, with the field along a, and the shear in a plane that contains the field. The hydrostatic coefficient, which is the polarisation that an equal pressure on all sides gives, is 3.2 pC/N in size. For a field along the polar axis, in whichever sense gives the larger result, the least of the three principal strain coefficients is 0.0 pC/N. That is no further from zero than its error of 0.8 pC/N, so its sign isn't settled.", "The remaining notes are on the crystal's structure and ground state.", "The crystal's relaxation moved far from the starting structure.", "The crystal's relaxation began in space group C222_1 with 22 atoms in the primitive cell, and didn't keep that symmetry."]}, "run_times": {"this_property": ["r²SCAN+U DFPT Γ-point phonons, permittivity and Born charges with their ground state (22 atoms, 144 k-points, further k-points of its own for the field's response): 11 min on 16 vCPUs (Intel Xeon).", "r²SCAN+U single point with Berry-phase polarisation, 13 runs (22 atoms, 294 k-points): 50 s to 1.8 min each on 16 vCPUs (Intel Xeon), summing to 16 min.", "Together these used 7.1 vCPU-hours."]}}